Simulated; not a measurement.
{"formula": "Li3Cr2VO6", "space_group": "C2/m", "property": "effective masses", "method": {"name": "r²SCAN+U without spin–orbit coupling or phonons, as the bare bands' conductivity masses, averaged over each edge's carriers at 300 K", "program": "The DFT code and BoltzTraP2 26.3.1"}, "notes": ["A carrier's mass is the harmonic mean over directions.", "The distance to the next band is the least at one k-point, among the states within 0.1 eV of the edge.", "The moments are held in their order, which a real crystal may have lost at 300 K. Another order, even of nearly the same energy, can halve or double a heavy mass.", "Values are capped at 50 mₑ. A heavier mass is only rough, and the interpolation's noise can make it far too light.", "These masses can depend strongly on the U, and with the same U two codes differed by a quarter in one of our tests. Real carriers in such a crystal may hop as small polarons, which are left out.", "The remaining notes are on the crystal's structure and ground state.", "In our tests on oxides, the gap in r²SCAN with a U missed measured ones by 0.5 eV on average, and was about as often too wide as too narrow.", "r²SCAN+U can choose the wrong magnetic order, or give one to a crystal that really has none."], "caution": "Some of these results are doubtful; see the notes after them.", "values": {"electron_mass_mₑ": 32, "electron_masses_by_direction_mₑ": {"along b": 12, "at 19° from a": "over 50", "at 19° from the normal to the ab plane": "over 50"}, "electron_density_of_states_mass_mₑ": 19, "effective_density_of_conduction_states_at_300_K_per_cm3": 2e+21, "distance_to_the_next_conduction_band_of_its_spin_eV": 0.82, "hole_mass_mₑ": 5.3, "hole_masses_by_direction_mₑ": {"along b": 1.9, "along a": 30, "normal to the ab plane": "over 50"}, "hole_density_of_states_mass_mₑ": 11, "effective_density_of_valence_states_at_300_K_per_cm3": 9.8e+20, "distance_to_the_next_valence_band_of_its_spin_eV": 0.05}, "structure": {"cell": {"a": 12.779, "b": 2.917, "c": 5.846, "beta": 104.15}, "sites": [["Li", "2a", 0, 0, 0], ["Li", "4i", 0.3306, 0, 0.6653], ["Cr", "4i", 0.3328, 0, 0.1667], ["V", "2c", 0, 0, 0.5], ["O", "4i", 0.1646, 0, 0.5989], ["O", "4i", 0.1715, 0, 0.0687], ["O", "4i", 0.4952, 0, 0.2611]], "relaxed_in": "r²SCAN+U (U = 1 eV on Cr and 1 eV on V)", "starting_structure": "a calculated one from the Materials Project"}, "ground_state": {"method": "r²SCAN+U", "program": "dft", "energy_above_hull_meV_per_atom": 2, "magnetic_order": "antiferromagnetic"}, "notes_on_the_results": {"notes": ["Electrons: 11.6 mₑ along b, 170 at 19° from a and 310 at 19° from the normal to the ab plane, with a harmonic mean of 31.6. Their density-of-states mass, with all bands and valleys, is 18.8 mₑ. At the edge's own wavevector, the next band of its spin lies 0.83 eV higher. Among the states within 0.1 eV of the edge, that vertical distance falls to about 0.82 eV.", "Holes: 1.89 mₑ along b, 29.8 along a and 3900 normal to the ab plane, with a harmonic mean of 5.32. Their density-of-states mass, with all bands and valleys, is 11.5 mₑ. At the edge's own wavevector, the next band of its spin lies 0.21 eV lower. Among the states within 0.1 eV of the edge, that vertical distance falls to about 0.05 eV.", "The gap of these bands, 1.49 eV, is well under HSE06's, 3.00, but HSE06 can overstate the gaps of such compounds, so either may be the nearer.", "The magnetic cell is twice as large as the crystal's primitive cell. That folds the bands, so the next band can be the same one, brought from another wavevector."], "on_the_method": {"known_error": "We have no test on magnets or on bands as narrow as its electrons' and holes', whose masses depend strongly on the functional and the U, and whose real carriers often hop as small polarons."}}, "run_times": {"this_property": ["r²SCAN+U single point with band energies, 5 runs (24 atoms, 225 k-points, spin-polarised): from 23 s (bands at 1 k-point) to 2.0 min (bands at 320 k-points) on 16 vCPUs, summing to 4.9 min.", "BoltzTraP2, band interpolation and Boltzmann transport (24 atoms, 6 bands, 302 irreducible k-points): 5 s on 4 vCPUs (AMD EPYC).", "Together these used 79 vCPU-minutes."]}}